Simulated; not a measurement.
{"formula": "SmMn(SeO3)2Cl", "space_group": "P-1", "property": "magnetic ordering temperature, exchange couplings and magnons", "method": {"name": "r²SCAN+U (U = 1.7 eV on Mn) fit to collinear orders' energies, with a classical Monte Carlo", "program": "Our DFT code and UppASD 6.0.2", "known_error": "On oxides and fluorides with a U it was mostly too low, and came within a quarter of the measured ordering temperature for 7 of 9 in our first test but only 1 of 11 in a second, where it gave 0.1 to 2 times the measured one, and it was far too high for a ferromagnetic iodide."}, "notes": ["These values belong to the calculated collinear order, which may well not be the real one, and another order would have others.", "The couplings are from the energies of collinear orders, with the relaxed crystal held. 14 runs were made, in cells of up to 44 atoms. The k-meshes have 18 to 36 points.", "The model leaves out anisotropy, which can hold a collinear order against a small gain.", "The Curie–Weiss temperature is much rougher than an ordering temperature, and can have the wrong sign where couplings compete.", "A coupling's neighbours are the number of such pairs that an atom of its first site has, on average.", "With the same couplings, quantum spins S would have mean-field and Curie–Weiss temperatures (S + 1)/S times as large as these classical ones.", "With a U the couplings and magnons may still be too strong. Classical spins order too low, which can hide that in the temperature.", "The remaining notes are on the crystal's structure and ground state.", "Sm is calculated as trivalent, with its 4f electrons held in the core, so their moment and levels are left out. Its PAW file is pslibrary's, regenerated with an added f projector that was set by agreement with VASP.", "Sm's empty 4f level may really lie below the conduction band, and narrow the gap.", "In our tests on oxides of divalent Mn or Ni, the gap in r²SCAN with a U was mostly too narrow, by up to 1.8 eV.", "r²SCAN+U can choose the wrong magnetic order, or give one to a crystal that really has none."], "caution": "Some of these results are doubtful; see the notes after them.", "values": {"curie_temperature_without_4f_moments_K": null, "mean_field_temperature_without_4f_moments_K": null, "curie_weiss_temperature_without_4f_moments_K": 3.4, "model_keeps_the_order": false, "magnon_bandwidth_meV": null, "mean_spins_with_what_they_induce_μB": {"Mn": 5.0}, "chief_couplings": [{"pair": "Mn–Mn", "distance_Å": 3.51, "neighbours": 1, "J_meV": 0.99}, {"pair": "Mn–Mn", "distance_Å": 3.99, "neighbours": 1, "J_meV": 0.67}, {"pair": "Mn–Mn", "distance_Å": 5.25, "neighbours": 1, "J_meV": -0.74}, {"pair": "Mn–Mn", "distance_Å": 7.24, "neighbours": 2, "J_meV": -0.02}]}, "structure": {"cell": {"a": 7.019, "b": 7.245, "c": 8.055, "alpha": 86.63, "beta": 71.8, "gamma": 64.28}, "sites": [["Sm", "2i", 0.1812, 0.1693, 0.4682], ["Mn", "2i", 0.1962, 0.0962, 0.9793], ["Se", "2i", 0.1796, 0.5249, 0.1827], ["Se", "2i", 0.2967, 0.7389, 0.6825], ["Cl", "2i", 0.4355, 0.851, 0.169], ["O", "2i", 0.0825, 0.2762, 0.7772], ["O", "2i", 0.0916, 0.8938, 0.5997], ["O", "2i", 0.125, 0.3156, 0.1863], ["O", "2i", 0.1727, 0.8292, 0.8987], ["O", "2i", 0.1834, 0.5234, 0.3933], ["O", "2i", 0.4469, 0.8773, 0.6136]], "relaxed_in": "r²SCAN+U (U = 1.7 eV on Mn)", "starting_structure": "a measured one from the Crystallography Open Database"}, "ground_state": {"method": "r²SCAN+U", "program": "our DFT code", "energy_above_hull_meV_per_atom": 0, "magnetic_order_without_4f_moments": "ferromagnetic", "kind_of_order_is_decided_in_this_method": false}, "notes_on_the_results": {"notes": ["They are fitted to E = −Σ J e·e over pairs of unit vectors, so a positive J favours parallel spins. There are 6 couplings, out to 7.4 Å, which take in those of longer bonds. Of the couplings, 2 are too small to tell from none, and taken as none. The fit misses the energies by 0.02 meV per spin, where those energies span 2.4 meV per spin. The 4f spins of Sm are left out, since those electrons are held in the core. So these results are for the other spins alone. In the real crystal the 4f spins couple to those, which can change the order, its temperature and its magnons, most where the other spins' own couplings are weak. One of the orders lies 0.80 meV per spin below the calculated order.", "All of one atom's couplings add up to: Mn +0.88 meV.", "Cooled in UppASD, the model ends in a spiral or canted state, 0.78 meV per spin below this order. That gain is 64.0% of the cooled state's energy. In that state the Mn–Mn pairs at 5.25 Å that are parallel in this order have a mean cosine of −1.00, and the Mn–Mn pairs at 7.24 Å that are parallel in this order have a mean cosine of −1.00.", "In a classical Monte Carlo (UppASD) the cooled state orders at 3.3 K, against 9.4 K in mean field. Since that state isn't the collinear order that was calculated, neither of its temperatures is given as a value. In one direction its order has next to no stiffness, since its layers or chains are hardly coupled or since couplings cancel, and a lone layer or chain of such spins never quite orders. So the Monte Carlo's figure is only an estimate: the temperature at which the order spreads across the finite sample that was simulated, or across one of its layers. Whether and where the real crystal orders would depend on its anisotropy and on quantum fluctuations, which are left out.", "The remaining notes are on the crystal's structure and ground state.", "The magnetic order is undecided, since the lowest states are too close to rank with confidence.", "The gap depends on the order: in r²SCAN+U and on the same k-points, another state, with opposed spins and no net moment, has a gap that is 0.06 eV wider."]}, "run_times": {"this_property": ["Our DFT code, r²SCAN+U single point, 14 runs (spin-polarised): from 16 s (22 atoms, 36 k-points) to 27 s (44 atoms, 18 k-points) on 16 vCPUs (AMD EPYC), summing to 5.3 min.", "UppASD, classical Heisenberg Monte Carlo temperature scan with the model's ground state (2 spins and 5 couplings per cell, supercells of some thousands of spins): 54 s on 16 vCPUs (Intel Xeon).", "Together these used 1.7 vCPU-hours."]}}